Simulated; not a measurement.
{"formula": "Rb2LiBO3", "space_group": "C2", "property": "band gap", "method": {"name": "HSE06, without phonons or spin–orbit coupling, but for the values that name the coupling", "program": "dft", "known_error": "In our tests on crystals other than halides to which it gave 4 to 6 eV, HSE06 missed 14 measured band gaps by 0.4 eV on average, nearly always too narrow, and 28 edges of absorption by as much, either way."}, "notes": ["Coordinates of k are in the reciprocal axes of the conventional cell."], "values": {"band_gap_eV": 5.24, "gap_type": "direct", "valence_top_at": "Γ", "conduction_bottom_at": "Γ", "least_direct_gap_eV": 5.24, "band_gap_with_spin_orbit_eV": 5.24}, "structure": {"cell": {"a": 9.03, "b": 6.162, "c": 7.759, "beta": 102.47}, "sites": [["Rb", "2a", 0, 0, 0], ["Rb", "2b", 0, 0.1717, 0.5], ["Rb", "4c", 0.1742, 0.6702, 0.6815], ["Li", "4c", 0.1343, 0.4153, 0.9705], ["B", "4c", 0.1511, 0.6391, 0.2132], ["O", "4c", 0.0662, 0.4462, 0.1962], ["O", "4c", 0.1401, 0.7938, 0.3369], ["O", "4c", 0.2421, 0.6722, 0.0903]], "relaxed_in": "r²SCAN", "starting_structure": "a calculated one from the Open Quantum Materials Database"}, "ground_state": {"method": "r²SCAN", "program": "dft", "energy_above_hull_meV_per_atom": 0, "band_gap_eV": 4.24, "magnetic_order": "none"}, "notes_on_the_results": {"notes": ["The valence bands are as high at the zone-boundary point k = (0.5, 0.5, 0), to within 0.01 eV.", "Spin–orbit coupling doesn't change the gap in r²SCAN on this structure, and so is taken not to change HSE06's."]}, "run_times": {"this_property": ["HSE06 single point with band energies (14 atoms, 30 k-points, bands at 4 k-points): 11 s on 16 vCPUs (AMD EPYC).", "r²SCAN+SOC single point with band energies (14 atoms, 48 k-points, with a search for the band edges over many further k-points): 25 s on 16 vCPUs (AMD EPYC).", "Together these used 9.6 vCPU-minutes.", "Of these, the runs added for a study of the band edges with spin–orbit coupling (methods run: r²SCAN+SOC) used 6.7 vCPU-minutes.", "A calculation may also rest on runs that weren't added for it."]}}